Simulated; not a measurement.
{"series": "on α-cristobalite SiO₂(101) with 4.9 single silanols per nm²: first MgCp₂ binds at O–H and loses Cp as CpH; then H₂O replaces the grafted group's Cp with OH, releasing CpH; and in this step MCl₄ binds at the grafted group's O–H and loses Cl as HCl", "what_changes": "the central atom M", "about": "These values are gathered from the members' own records, and the series may have further members that aren't given here. A pair of members is compared in the methods that have both. The methods disagree on it if two put it in opposite orders, each by more than any stated margin, and it's otherwise too close to tell if one is within that margin. Signs are counted likewise. A percentage is null where the mean size is within the margin. Agreement between methods doesn't show that they're right.", "quantities": [{"quantity": "the barrier from the lowest earlier minimum on the surface to the saddle, in eV", "methods_and_checks": [{"for": ["Si"], "about": "Plane-wave PAW DFT on slabs in VASP 6.6.1, with no zero-point terms. A learned potential proposed the structures, r²SCAN+rVV10 converged them, and any other method is a single point on those. This sort of step missed our check against measurements. Against 4 measured apparent activation energies, of silanes with silica's OH and of water with Al–CH₃, with zero-point terms added, r²SCAN+rVV10 was off by 0.27 eV on average (31% of their mean size), and too low in 2. On the same structures the error was 0.26 eV (30%) in HSE06-D3(BJ), 0.28 eV (33%) in rev-vdW-DF2, 0.48 eV (56%) in RPBE. Of 5 differences over 0.3 eV between those cases, r²SCAN+rVV10 had the right sign in 3, and was off by 0.45 eV (55%) on average. One reference was measured in supercritical CO₂, and one is our slope through two measured rates. No barrier of a metal precursor, or on a nitride, was checked. As a rough test of energies, one molecule's ligand exchanges in r²SCAN+rVV10 released this share of a whole cycle's measured heat, which includes the film's condensation: 72% for Al₂O₃. These checks, and any counts of repeated searches, are from calculations in our DFT code, another code. On our DFT code's structures for 81 cases, VASP's barriers and energies differed from that code's by a mean 0.016 eV in r²SCAN+rVV10 (1.4% of their mean size), by 0.009 eV or less in HSE06-D3(BJ) and RPBE (under 1%), and by 0.031 eV in rev-vdW-DF2 (3%). In the 38 quickest of 64 cases that were repeated whole, r²SCAN+rVV10's values differed by a median 0.013 eV (1%). But three of those searches ended with another path or site, and had values up to fourfold, or 1.5 eV, apart. RPBE has no dispersion term, so can put a state that dispersion binds, as it does a large adsorbed molecule, far too high. The methods' agreement is therefore also counted without it. A value “on a cluster” is a hybrid's on the slab, corrected to the named method on a cluster that is cut from it, and so isn't independent of that hybrid's."}, {"for": ["Ti", "Zr"], "about": "Plane-wave PAW DFT on slabs in VASP 6.6.1, with no zero-point terms. A learned potential proposed the structures, r²SCAN+rVV10 converged them, and any other method is a single point on those. This sort of step missed our check against measurements. Against 4 measured apparent activation energies, of silanes with silica's OH and of water with Al–CH₃, with zero-point terms added, r²SCAN+rVV10 was off by 0.27 eV on average (31% of their mean size), and too low in 2. On the same structures the error was 0.26 eV (30%) in HSE06-D3(BJ), 0.28 eV (33%) in rev-vdW-DF2, 0.48 eV (56%) in RPBE. Of 5 differences over 0.3 eV between those cases, r²SCAN+rVV10 had the right sign in 3, and was off by 0.45 eV (55%) on average. One reference was measured in supercritical CO₂, and one is our slope through two measured rates. No barrier of a metal precursor, or on a nitride, was checked. As a rough test of energies, one molecule's ligand exchanges in r²SCAN+rVV10 released this share of a whole cycle's measured heat, which includes the film's condensation: 72% for Al₂O₃. These checks, and any counts of repeated searches, are from calculations in our DFT code, another code. On our DFT code's structures for 81 cases, VASP's barriers and energies differed from that code's by a mean 0.016 eV in r²SCAN+rVV10 (1.4% of their mean size), by 0.009 eV or less in HSE06-D3(BJ) and RPBE (under 1%), and by 0.031 eV in rev-vdW-DF2 (3%). In the 38 quickest of 64 cases that were repeated whole, r²SCAN+rVV10's values differed by a median 0.013 eV (1%). But three of those searches ended with another path or site, and had values up to fourfold, or 1.5 eV, apart. RPBE has no dispersion term, so can put a state that dispersion binds, as it does a large adsorbed molecule, far too high. The methods' agreement is therefore also counted without it."}], "agreement": {"margin": 0.03, "all methods but RPBE and ωB97M-V on a cluster": {"on_each_pair's_order": {"agree": 1, "disagree": 0}}, "all methods": {"on_each_pair's_order": {"agree": 1, "disagree": 0}}, "HSE06-D3(BJ) against r²SCAN+rVV10": {"on_each_pair's_order": {"agree": 1, "disagree": 0}, "mean_difference": 0.01, "mean_absolute_difference_as_percent_of_the_mean_size": 3.4}, "rev-vdW-DF2 against r²SCAN+rVV10": {"on_each_pair's_order": {"agree": 1, "disagree": 0}, "mean_difference": -0.08, "mean_absolute_difference_as_percent_of_the_mean_size": 13.4}, "RPBE against r²SCAN+rVV10": {"on_each_pair's_order": {"agree": 1, "disagree": 0}, "mean_difference": -0.27, "mean_absolute_difference_as_percent_of_the_mean_size": 45.4}}}, {"quantity": "the largest rise on the whole way from the reactants to the products, any desorption included, in eV", "methods_and_checks": [{"for": ["Si"], "about": "Plane-wave PAW DFT on slabs in VASP 6.6.1, with no zero-point terms. A learned potential proposed the structures, r²SCAN+rVV10 converged them, and any other method is a single point on those. This sort of step missed our check against measurements. Against 4 measured apparent activation energies, of silanes with silica's OH and of water with Al–CH₃, with zero-point terms added, r²SCAN+rVV10 was off by 0.27 eV on average (31% of their mean size), and too low in 2. On the same structures the error was 0.26 eV (30%) in HSE06-D3(BJ), 0.28 eV (33%) in rev-vdW-DF2, 0.48 eV (56%) in RPBE. Of 5 differences over 0.3 eV between those cases, r²SCAN+rVV10 had the right sign in 3, and was off by 0.45 eV (55%) on average. One reference was measured in supercritical CO₂, and one is our slope through two measured rates. No barrier of a metal precursor, or on a nitride, was checked. As a rough test of energies, one molecule's ligand exchanges in r²SCAN+rVV10 released this share of a whole cycle's measured heat, which includes the film's condensation: 72% for Al₂O₃. These checks, and any counts of repeated searches, are from calculations in our DFT code, another code. On our DFT code's structures for 81 cases, VASP's barriers and energies differed from that code's by a mean 0.016 eV in r²SCAN+rVV10 (1.4% of their mean size), by 0.009 eV or less in HSE06-D3(BJ) and RPBE (under 1%), and by 0.031 eV in rev-vdW-DF2 (3%). In the 38 quickest of 64 cases that were repeated whole, r²SCAN+rVV10's values differed by a median 0.013 eV (1%). But three of those searches ended with another path or site, and had values up to fourfold, or 1.5 eV, apart. RPBE has no dispersion term, so can put a state that dispersion binds, as it does a large adsorbed molecule, far too high. The methods' agreement is therefore also counted without it. A value “on a cluster” is a hybrid's on the slab, corrected to the named method on a cluster that is cut from it, and so isn't independent of that hybrid's."}, {"for": ["Ti", "Zr"], "about": "Plane-wave PAW DFT on slabs in VASP 6.6.1, with no zero-point terms. A learned potential proposed the structures, r²SCAN+rVV10 converged them, and any other method is a single point on those. This sort of step missed our check against measurements. Against 4 measured apparent activation energies, of silanes with silica's OH and of water with Al–CH₃, with zero-point terms added, r²SCAN+rVV10 was off by 0.27 eV on average (31% of their mean size), and too low in 2. On the same structures the error was 0.26 eV (30%) in HSE06-D3(BJ), 0.28 eV (33%) in rev-vdW-DF2, 0.48 eV (56%) in RPBE. Of 5 differences over 0.3 eV between those cases, r²SCAN+rVV10 had the right sign in 3, and was off by 0.45 eV (55%) on average. One reference was measured in supercritical CO₂, and one is our slope through two measured rates. No barrier of a metal precursor, or on a nitride, was checked. As a rough test of energies, one molecule's ligand exchanges in r²SCAN+rVV10 released this share of a whole cycle's measured heat, which includes the film's condensation: 72% for Al₂O₃. These checks, and any counts of repeated searches, are from calculations in our DFT code, another code. On our DFT code's structures for 81 cases, VASP's barriers and energies differed from that code's by a mean 0.016 eV in r²SCAN+rVV10 (1.4% of their mean size), by 0.009 eV or less in HSE06-D3(BJ) and RPBE (under 1%), and by 0.031 eV in rev-vdW-DF2 (3%). In the 38 quickest of 64 cases that were repeated whole, r²SCAN+rVV10's values differed by a median 0.013 eV (1%). But three of those searches ended with another path or site, and had values up to fourfold, or 1.5 eV, apart. RPBE has no dispersion term, so can put a state that dispersion binds, as it does a large adsorbed molecule, far too high. The methods' agreement is therefore also counted without it."}], "agreement": {"margin": 0.03, "all methods but RPBE and ωB97M-V on a cluster": {"on_each_pair's_order": {"agree": 3, "disagree": 0}}, "all methods": {"on_each_pair's_order": {"agree": 3, "disagree": 0}}, "HSE06-D3(BJ) against r²SCAN+rVV10": {"on_each_pair's_order": {"agree": 3, "disagree": 0}, "mean_difference": -0.04, "mean_absolute_difference_as_percent_of_the_mean_size": 3.3}, "rev-vdW-DF2 against r²SCAN+rVV10": {"on_each_pair's_order": {"agree": 3, "disagree": 0}, "mean_difference": -0.147, "mean_absolute_difference_as_percent_of_the_mean_size": 12.1}, "RPBE against r²SCAN+rVV10": {"on_each_pair's_order": {"agree": 3, "disagree": 0}, "mean_difference": -0.627, "mean_absolute_difference_as_percent_of_the_mean_size": 51.5}}}, {"quantity": "the saddle's energy from the gas, in eV"}, {"quantity": "the adsorption energy, in eV"}, {"quantity": "the reaction energy, in eV"}]}